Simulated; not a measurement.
{"material": "amorphous SiO₂/largely crystalline HfO₂ with an oxide layer of 75% Ba and 25% Y", "family": "dipole layers between amorphous silica and largely crystalline hafnia", "design": {"dopant": "Ba", "codopant": "Y", "share": 25}, "added_cations_1e14_per_cm2": {"Ba": 5.44, "Y": 1.81}, "method": "Learned potentials made this structure. NEP89 quenched the two films, and PET-MAD relaxed them, and then, with every mass set to 25 u, melted the middle of the stack at 5000 K, held it at 3200 K for 4.5 ps, cooled it to 1400 K in 9 ps and then to 100 K, and relaxed it. r²SCAN at 500 eV (PAW, Γ point, dipole correction) then relaxed it for up to 12 steps, towards 0.12 eV/Å. Atoms tagged 0 stayed where the potentials put them, and those tagged 2 moved as one body. The undoped stacks' and crystalline oxides' values were calculated beforehand in the DFT code, with the same PAW files. A threshold shift is the vacuum step of a blank, which is the same stack with a layer of HfO₂, less this stack's.", "check_against_measurements": "This method missed its check: for six elements, differences between mean shifts were 0.32 V off, where 0.25 was allowed and predicting no change gives 0.44. That supports a large change's direction, and not its size. The other quantities are unchecked. No measured shift was compared for Ba. Measured with Y alone, in other stacks: −0.14 V for 0.1 nm of its oxide, and −0.22 V for 0.7 nm (Zheng et al., IEEE Transactions on Electron Devices, 2022).", "limits": "There is no silicon channel, gate metal or fixed charge, and the layer was put at the interface by hand. The potentials have no explicit long-range electrostatics. PET-MAD's energies favour large dipoles more than r²SCAN's do, so it probably exaggerates differences between layers. The slab's free faces can set its gap. The melt's height is fixed by an assumed volume for each oxide, which the added thickness mostly repeats.", "note": "This is one small glass. Its step scatters from glass to glass by 0.6 to 1.2 V, depending on the layer, so only the mean of many is a prediction. A state's shares are as the DFT code divides it among the atoms, and another division would give other shares.", "zero_of_the_shifts": "The blank only adds HfO₂ to HfO₂, which should shift nothing, yet its vacuum step lies 0.26 ± 0.05 V from that of the stack with no layer, for an unknown cause. So the zero of these shifts is unsure by about that much, and those from the blank were mostly more negative than the measured ones.", "threshold_shift_of_all_cells_V": {"mean": -1.22, "standard_error": 0.086, "cells": 128, "mean_from_the_stack_with_no_layer": -0.955}, "r2SCAN": {"vacuum_step_hafnia_less_silica_eV": -1.114, "slab_gap_eV": 3.629, "highest_filled_state_shares": {"Si": 0.04, "O": 0.95, "Hf": 0.0, "Y": 0.0, "Ba": 0.02}, "lowest_empty_state_shares": {"Si": 0.0, "O": 0.43, "Hf": 0.54, "Y": 0.02, "Ba": 0.0}, "threshold_shift_V": 0.717, "largest_force_left_eV_per_angstrom": 0.118, "dopants": {"Ba": {"effective_coordination_number": 5.9, "oxygen_bond_angstrom": 2.761, "share_of_its_oxygens_on_Si": 0.59, "share_of_its_oxygens_on_Hf": 0.62}, "Y": {"effective_coordination_number": 4.88, "oxygen_bond_angstrom": 2.212, "share_of_its_oxygens_on_Si": 0.45, "share_of_its_oxygens_on_Hf": 0.64}}, "Si_O_Si_bridges": 40, "oxygens_on_one_Si": 16, "O_O_bonds": 0}, "structure_from_the_learned_potentials": {"cell_angstrom": [10.5, 10.5, 31.0], "elements": "Si O O Si Si Si Si O O Si Si O Si O O O O O O Si O O Si O O O O Si O Si O Si O O O O O O Si O O O Si O Si O Si Si O Si O Si Si O O Si O O O O O O O Si O Si O O O O O O O O O O Hf O O O O O O Hf Hf O Hf Hf Hf Hf O Hf O O Hf Hf Hf O O O O O O Hf Hf O O O O O O O Hf O O Hf O O O O O Hf O Hf O O O O O O O Hf O Hf O Hf Hf O O O Hf O Hf Hf Y Ba O Ba O O Ba Ba Y Ba O O O O Ba O O", "tags": "11100111110010101000110110011010100010101011100001110010100110110111010111121121121111111211121121112122112111212211122121112212122112112111221111111111111111111", "positions_angstrom": [[10.134, 4.246, 13.298], [6.082, 5.068, 14.309], [4.075, 7.498, 11.468], [3.596, 3.694, 6.804], [5.059, 10.08, 8.623], [0.353, 7.533, 12.444], [3.166, 6.195, 11.757], [9.025, 0.336, 12.248], [3.855, 8.524, 16.237], [0.036, 9.257, 14.934], [6.963, 6.134, 8.391], [6.933, 4.547, 8.681], [9.457, 9.748, 11.179], [4.485, 0.013, 5.413], [8.542, 4.625, 13.386], [4.47, 0.942, 7.927], [10.459, 2.772, 13.817], [0.477, 1.61, 8.07], [4.698, 9.013, 7.476], [1.615, 8.083, 7.262], [3.586, 5.371, 13.091], [10.431, 6.012, 9.478], [4.222, 6.594, 6.756], [1.771, 6.62, 16.009], [0.289, 4.259, 11.788], [10.227, 4.294, 7.413], [6.672, 10.283, 8.79], [4.494, 9.06, 11.484], [10.414, 4.754, 16.636], [5.058, 1.201, 6.41], [8.776, 4.263, 10.329], [3.952, 9.093, 6.012], [10.03, 0.089, 9.904], [4.401, 7.62, 5.476], [2.312, 8.982, 6.053], [0.42, 6.954, 7.19], [1.728, 6.829, 12.07], [8.428, 6.353, 7.688], [3.052, 3.798, 9.724], [5.656, 6.439, 7.499], [0.318, 8.958, 11.647], [4.059, 3.789, 8.351], [1.077, 5.203, 15.594], [9.711, 6.518, 11.856], [7.526, 3.416, 9.676], [4.502, 2.638, 5.959], [7.608, 0.792, 7.891], [0.862, 3.185, 7.888], [8.03, 2.126, 8.762], [7.107, 7.72, 11.141], [0.764, 0.017, 14.244], [9.934, 5.252, 10.804], [9.959, 5.845, 7.929], [2.048, 3.235, 6.787], [8.423, 8.592, 10.812], [10.395, 0.1, 8.324], [6.759, 7.035, 9.731], [1.39, 3.783, 9.314], [3.802, 5.15, 6.155], [4.32, 9.74, 10.006], [0.453, 5.36, 14.133], [8.996, 0.065, 7.462], [4.242, 5.99, 16.517], [7.426, 5.811, 13.701], [0.916, 9.347, 8.063], [3.122, 7.18, 16.74], [3.255, 2.591, 10.746], [6.123, 8.908, 11.716], [6.688, 1.162, 6.575], [3.246, 5.244, 10.463], [2.917, 7.122, 7.671], [7.06, 6.586, 12.295], [4.116, 2.45, 21.466], [1.531, 3.401, 20.914], [0.455, 2.651, 18.381], [6.838, 0.293, 25.587], [9.181, 10.12, 17.246], [9.896, 7.58, 18.928], [8.768, 6.07, 23.947], [9.901, 5.332, 20.816], [5.13, 0.522, 16.669], [10.032, 4.029, 23.205], [4.236, 4.933, 20.44], [6.09, 2.138, 16.081], [8.193, 8.089, 19.784], [7.177, 6.25, 19.863], [4.796, 3.062, 19.501], [5.231, 6.7, 21.013], [0.196, 2.403, 22.219], [5.366, 5.87, 24.456], [9.185, 7.71, 21.755], [5.619, 2.467, 22.783], [5.16, 8.39, 19.708], [3.678, 9.461, 24.415], [5.671, 9.926, 21.023], [10.409, 5.977, 22.657], [7.704, 7.648, 23.241], [5.697, 0.94, 19.644], [8.913, 9.657, 15.177], [3.11, 2.459, 18.763], [6.75, 4.871, 25.43], [7.729, 8.847, 17.957], [0.47, 7.571, 23.711], [5.598, 9.912, 24.396], [1.521, 1.46, 19.492], [6.634, 8.239, 21.639], [7.512, 2.736, 23.497], [3.902, 7.354, 22.254], [6.641, 3.081, 20.774], [3.919, 10.232, 21.748], [2.09, 2.533, 23.331], [1.018, 8.601, 20.93], [2.842, 0.605, 23.159], [6.164, 7.94, 24.567], [6.782, 1.072, 14.49], [9.391, 3.012, 17.105], [6.377, 5.969, 22.623], [6.483, 0.325, 22.779], [4.724, 4.157, 23.433], [8.405, 4.011, 18.622], [3.611, 6.601, 24.959], [2.937, 4.035, 22.254], [2.609, 7.498, 18.283], [7.763, 1.44, 19.799], [8.646, 9.327, 23.858], [9.99, 0.861, 23.302], [10.351, 10.453, 18.909], [9.003, 2.457, 25.536], [2.418, 10.348, 18.61], [1.939, 5.696, 22.924], [4.558, 1.347, 23.983], [8.177, 4.512, 20.422], [8.033, 1.32, 17.874], [8.28, 0.986, 24.417], [5.675, 3.39, 17.768], [10.391, 9.347, 22.528], [8.404, 4.112, 24.632], [9.174, 2.5, 20.834], [1.237, 0.795, 21.407], [7.922, 10.099, 20.452], [2.561, 7.729, 23.714], [1.557, 9.66, 23.463], [4.165, 4.764, 14.85], [1.043, 8.75, 19.007], [8.939, 1.253, 14.207], [7.041, 5.75, 16.994], [7.863, 3.196, 15.852], [1.274, 5.102, 18.973], [7.75, 6.895, 14.831], [0.414, 9.12, 16.553], [6.139, 9.082, 14.603], [1.369, 1.22, 11.812], [4.376, 9.655, 18.051], [2.2, 1.458, 15.926], [2.284, 4.122, 15.593], [6.596, 2.913, 10.822], [0.142, 7.934, 14.003], [4.562, 2.829, 14.971], [5.213, 1.94, 12.369], [9.975, 1.318, 16.25], [3.926, 10.034, 12.597]]}, "structure_after_r2SCAN": {"cell_angstrom": [10.5, 10.5, 31.0], "elements": "Si O O Si Si Si Si O O Si Si O Si O O O O O O Si O O Si O O O O Si O Si O Si O O O O O O Si O O O Si O Si O Si Si O Si O Si Si O O Si O O O O O O O Si O Si O O O O O O O O O O Hf O O O O O O Hf Hf O Hf Hf Hf Hf O Hf O O Hf Hf Hf O O O O O O Hf Hf O O O O O O O Hf O O Hf O O O O O Hf O Hf O O O O O O O Hf O Hf O Hf Hf O O O Hf O Hf Hf Y Ba O Ba O O Ba Ba Y Ba O O O O Ba O O", "tags": "11100111110010101000110110011010100010101011100001110010100110110111010111121121121111111211121121112122112111212211122121112212122112112111221111111111111111111", "positions_angstrom": [[10.321, 4.067, 13.252], [6.308, 4.749, 14.231], [4.163, 7.421, 11.492], [3.596, 3.694, 6.804], [5.059, 10.08, 8.623], [0.474, 7.4, 12.412], [3.299, 6.085, 11.797], [9.134, 0.127, 12.325], [4.256, 8.212, 16.273], [0.3, 9.034, 14.936], [6.963, 6.134, 8.391], [6.933, 4.547, 8.681], [9.55, 9.62, 11.178], [4.485, 0.013, 5.413], [8.729, 4.444, 13.331], [4.47, 0.942, 7.927], [10.658, 2.569, 13.688], [0.477, 1.61, 8.07], [4.698, 9.013, 7.476], [1.615, 8.083, 7.262], [3.782, 5.277, 13.121], [10.444, 6.001, 9.473], [4.222, 6.594, 6.756], [2.155, 6.318, 15.962], [0.421, 4.182, 11.733], [10.227, 4.294, 7.413], [6.672, 10.283, 8.79], [4.563, 8.984, 11.501], [10.793, 4.474, 16.711], [5.058, 1.201, 6.41], [8.849, 4.195, 10.304], [3.952, 9.093, 6.012], [10.057, 0.029, 9.916], [4.401, 7.62, 5.476], [2.312, 8.982, 6.053], [0.42, 6.954, 7.19], [1.847, 6.682, 12.101], [8.428, 6.353, 7.688], [3.072, 3.745, 9.728], [5.656, 6.439, 7.499], [0.426, 8.813, 11.591], [4.059, 3.789, 8.351], [1.368, 4.922, 15.576], [9.807, 6.406, 11.868], [7.55, 3.423, 9.664], [4.502, 2.638, 5.959], [7.608, 0.792, 7.891], [0.862, 3.185, 7.888], [8.03, 2.126, 8.762], [7.174, 7.632, 11.163], [0.975, -0.206, 14.196], [10.022, 5.166, 10.783], [9.959, 5.845, 7.929], [2.048, 3.235, 6.787], [8.495, 8.48, 10.807], [10.395, 0.1, 8.324], [6.754, 6.984, 9.761], [1.39, 3.783, 9.314], [3.802, 5.15, 6.155], [4.376, 9.682, 10.022], [0.617, 5.124, 14.183], [8.996, 0.065, 7.462], [4.588, 5.65, 16.514], [7.599, 5.598, 13.669], [0.916, 9.347, 8.063], [3.493, 6.866, 16.737], [3.315, 2.508, 10.71], [6.196, 8.831, 11.748], [6.688, 1.162, 6.575], [3.328, 5.166, 10.487], [2.917, 7.122, 7.671], [7.189, 6.513, 12.345], [4.633, 2.118, 21.59], [2.057, 3.107, 21.017], [0.958, 2.316, 18.431], [7.37, -0.017, 25.696], [9.655, 9.834, 17.352], [10.447, 7.264, 19.039], [9.3, 5.76, 24.056], [10.408, 5.036, 20.927], [5.667, 0.205, 16.748], [10.564, 3.719, 23.314], [4.767, 4.597, 20.568], [6.421, 1.896, 16.086], [8.745, 7.757, 19.912], [7.692, 5.943, 19.972], [5.323, 2.724, 19.612], [5.766, 6.377, 21.118], [0.749, 2.096, 22.333], [5.898, 5.56, 24.565], [9.717, 7.395, 21.875], [6.142, 2.165, 22.896], [5.625, 8.072, 19.814], [4.21, 9.151, 24.524], [6.188, 9.597, 21.115], [10.945, 5.663, 22.769], [8.237, 7.338, 23.35], [6.239, 0.634, 19.773], [9.2, 9.436, 15.306], [3.63, 2.141, 18.882], [7.282, 4.561, 25.539], [8.242, 8.547, 18.121], [1.002, 7.26, 23.82], [6.13, 9.602, 24.505], [2.037, 1.139, 19.563], [7.158, 7.921, 21.737], [8.044, 2.426, 23.606], [4.441, 7.018, 22.367], [7.164, 2.768, 20.914], [4.468, 9.899, 21.884], [2.622, 2.223, 23.44], [1.572, 8.26, 21.074], [3.374, 0.294, 23.268], [6.696, 7.63, 24.676], [7.066, 0.902, 14.465], [9.831, 2.701, 17.214], [6.917, 5.655, 22.728], [7.016, 0.015, 22.888], [5.256, 3.846, 23.542], [8.907, 3.738, 18.74], [4.144, 6.291, 25.068], [3.474, 3.733, 22.348], [3.022, 7.137, 18.297], [8.305, 1.111, 19.983], [9.179, 9.017, 23.967], [10.523, 0.551, 23.411], [10.91, 10.105, 18.973], [9.535, 2.147, 25.645], [2.966, 10.007, 18.722], [2.471, 5.386, 23.033], [5.09, 1.037, 24.092], [8.691, 4.197, 20.547], [8.628, 1.029, 18.081], [8.812, 0.675, 24.526], [6.146, 3.096, 17.866], [10.915, 9.034, 22.668], [8.936, 3.802, 24.741], [9.72, 2.204, 20.953], [1.773, 0.494, 21.486], [8.498, 9.773, 20.611], [3.094, 7.418, 23.823], [2.089, 9.35, 23.572], [4.403, 4.51, 14.825], [1.577, 8.426, 19.169], [9.246, 1.048, 14.287], [7.486, 5.421, 17.037], [8.271, 2.856, 15.96], [1.733, 4.755, 19.024], [7.928, 6.619, 14.86], [0.828, 8.877, 16.498], [6.508, 8.877, 14.582], [1.572, 1.013, 11.78], [4.891, 9.302, 18.09], [2.546, 1.05, 15.905], [2.531, 3.796, 15.484], [6.605, 2.978, 10.824], [0.293, 7.738, 13.982], [4.838, 2.575, 15.061], [5.411, 1.791, 12.352], [10.415, 1.048, 16.296], [3.963, 9.976, 12.584]]}, "run_times": ["melt and quench of 2 cells with the learned potential PET-MAD, 64 runs (161 atoms): 1,936 to 6,638 s each on 4 vCPUs (AMD EPYC, Intel Xeon).", "r²SCAN relaxation, 128 runs (161 atoms): 107 to 960 s each on 16 vCPUs (AMD EPYC, Intel Xeon).", "HSE06 single point, 4 runs (161 atoms): 423 to 945 s each on 16 vCPUs (AMD EPYC, Intel Xeon)."]}